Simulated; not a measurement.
{"material": "AgMg(110) on KCl(001) (rock salt structure)", "family": "metal films on oxides and halides", "design": {"metal": "AgMg(110)", "substrate": "KCl(001)"}, "interface": "AgMg(110) on KCl(001) (rock salt structure)", "metal_structure": "caesium chloride", "model": "A clean film on a clean face, at 0 K. It is strained to a common cell with at least six of its atoms to a layer, and never to a smaller one or a multiple of that, even where the two lattices match, so it usually meets the face at many different sites. The work of adhesion is the work to part them, or twice the metal's surface energy if that is less. The contact angle follows from it by the Young–Dupré equation.", "method": "r²SCAN+rVV10 with PAW, in the DFT code. The learned potential PET-MAD searched for the face's reconstruction and the film's placing, and DFT relaxed the lowest that it found, with the ceramic's lower half held and the film's outer layers rigid. There is no dipole correction. Each material's crystal, the ceramic's surface energy and the metal's were calculated once beforehand, and aren't among this design's timed runs. The crystals are from the DFT code, and a surface energy whose method isn't given above is from the DFT code.", "check_against_measurements": {"summary": "The work of adhesion was compared with published wetting, mostly read at second hand (Harding 1970, Ogino 1973, Li 1992, Gladkikh 2015, and others). Nearly all is of liquid drops, whose works were divided by 0.78, the median ratio of the liquids' measured tensions to the calculated surface energies. On 46 pairs, changes were 0.73 J/m² off, against 0.84 for predicting none, but changes of substrate alone were no better than predicting none, and Fe, Co and Ni on silica came out about 1 J/m² too low. So the least change is supported only for a change of metal. A single contact angle, fitted to all pairs, does better, at 0.60. Pairs that reacted in the laboratory were left out, though some are allowed here, such as Ti on MgO. The angle was not scored, and the height and the barrier are unchecked. Three pairs that were found later, on Y₂O₃ and BaTiO₃, were missed by 0.4 to 0.6 J/m², and leave those figures nearly as they are. Only 16 of the listed crystals were compared, so the rest are unchecked, as are films of Sb, Bi and compounds.", "properties": {"work of adhesion": {"bar": "missed, with an error in a change of 0.73 J/m² where at most 0.45 was allowed, and 73% of signs right where 80% were needed", "least_change_taken_as_resolved": "0.8 J/m²"}}, "failed": {"a work of adhesion's change between two substrates": "an error in a change of 0.68 J/m², against a bar of 0.45 and 0.60 for predicting no change"}}, "warnings": ["The film is perfectly ordered, and none of its elements is let gather at a face. Its contact angle is only formal."], "work_of_adhesion_J_per_m2": 0.41, "work_to_part_J_per_m2": 0.41, "work_to_part_before_sides_relax_J_per_m2": 0.46, "work_to_part_by_PET_MAD_J_per_m2": 0.24, "given_back_as_sides_relax_J_per_m2": {"film": 0.04, "ceramic": 0.01}, "contact_angle_degrees": 129, "metal_surface_energy_J_per_m2": 1.09, "ceramic_surface_energy_mean_of_both_faces_J_per_m2": 0.21, "first_layer_above_highest_ceramic_atom_angstrom": 3.13, "first_layer_to_nearest_ceramic_atom": {"Ag–K": {"least_angstrom": 3.45, "mean_angstrom": 3.7, "film_atoms": 4, "film_atoms_near_the_least": 3, "near_means_within_angstrom": 0.35}, "Ag–Cl": {"least_angstrom": 4.16, "mean_angstrom": 4.26, "film_atoms": 4, "film_atoms_near_the_least": 4, "near_means_within_angstrom": 0.35}, "Mg–K": {"least_angstrom": 3.92, "mean_angstrom": 3.93, "film_atoms": 4, "film_atoms_near_the_least": 4, "near_means_within_angstrom": 0.35}, "Mg–Cl": {"least_angstrom": 2.68, "mean_angstrom": 3.2, "film_atoms": 4, "film_atoms_near_the_least": 2, "near_means_within_angstrom": 0.35}}, "in_the_top_angstrom_of_a_cell_of_the_bare_face": "1 Cl and 1 K", "area_angstrom2": 58.3, "film_principal_strains": [0.0058, -0.0517], "angle_as_laid_between_film_shortest_in_plane_bond_and_face_shortest_repeat_degrees": 36.9, "k_mesh": [6, 2, 1], "electron_barrier_with_HSE06_edges_eV": 2.12, "ceramic_HSE06_gap_on_its_mesh_eV": 6.6, "barrier_range_over_the_middle_atoms_eV": 0.29, "barrier_definition": "The bulk's HSE06 conduction edge, lined up on the electrostatic potential at the slab's middle atoms, less the slab's r²SCAN+rVV10 Fermi level. The range is the span of those atoms' line-ups. That span is between single sites of a thin, relaxed slab, and isn't the mean's error. In 173 test designs the innermost atoms alone moved the mean by at most about 0.25 eV.", "crystals": ["AgMg is indexed in Pm-3m, with a = 3.288 Å, as DFT relaxed it. It started from the Crystallography Open Database's entry 1509456, which PET-MAD relaxed first."], "structure_relaxed_by_PET_MAD": {"cell_angstrom": [[4.409, 0.0, 0.0], [0.0, 13.227, 0.0], [0.0, 0.0, 27.619]], "elements": ["K", "K", "K", "Cl", "Cl", "Cl", "K", "K", "K", "Cl", "Cl", "Cl", "K", "K", "K", "Cl", "Cl", "Cl", "Mg", "Mg", "Mg", "Mg", "Ag", "Ag", "Ag", "Ag", "Mg", "Mg", "Mg", "Mg", "Ag", "Ag", "Ag", "Ag", "Mg", "Mg", "Mg", "Mg", "Ag", "Ag", "Ag", "Ag", "Mg", "Mg", "Mg", "Mg", "Ag", "Ag", "Ag", "Ag"], "positions_angstrom": [[2.206, 2.204, 5.518], [2.206, 6.613, 5.518], [2.206, 11.022, 5.518], [0.0, 0.0, 5.5], [0.0, 4.409, 5.5], [0.0, 8.818, 5.5], [0.0, 0.0, 8.635], [0.0, 4.409, 8.635], [0.0, 8.818, 8.635], [2.204, 2.204, 8.635], [2.204, 6.613, 8.635], [2.204, 11.022, 8.635], [2.273, 2.181, 11.838], [2.3, 6.663, 11.74], [2.274, 11.126, 11.822], [0.062, 0.04, 11.68], [0.094, 4.532, 11.962], [0.09, 8.809, 11.929], [4.533, 5.039, 14.566], [4.536, 8.428, 14.538], [4.534, 11.703, 15.055], [4.533, 14.998, 15.072], [2.329, 6.742, 15.198], [2.329, 10.012, 15.284], [2.33, 13.356, 15.27], [2.328, 16.682, 15.291], [2.335, 5.124, 17.502], [2.336, 8.358, 17.503], [2.336, 11.685, 17.512], [2.336, 15.02, 17.519], [4.538, 6.742, 17.16], [4.539, 9.988, 17.362], [4.539, 13.351, 17.438], [4.538, 16.721, 17.36], [4.545, 5.088, 19.795], [4.545, 8.395, 19.795], [4.545, 11.702, 19.795], [4.545, 15.009, 19.795], [2.341, 6.742, 19.795], [2.341, 10.048, 19.795], [2.341, 13.355, 19.795], [2.341, 16.662, 19.795], [2.341, 5.088, 22.119], [2.341, 8.395, 22.119], [2.341, 11.702, 22.119], [2.341, 15.009, 22.119], [4.545, 6.742, 22.119], [4.545, 10.048, 22.119], [4.545, 13.355, 22.119], [4.545, 16.662, 22.119]]}, "structure_relaxed_by_DFT": {"cell_angstrom": [[4.409, 0.0, 0.0], [0.0, 13.227, 0.0], [0.0, 0.0, 27.619]], "elements": ["K", "K", "K", "Cl", "Cl", "Cl", "K", "K", "K", "Cl", "Cl", "Cl", "K", "K", "K", "Cl", "Cl", "Cl", "Mg", "Mg", "Mg", "Mg", "Ag", "Ag", "Ag", "Ag", "Mg", "Mg", "Mg", "Mg", "Ag", "Ag", "Ag", "Ag", "Mg", "Mg", "Mg", "Mg", "Ag", "Ag", "Ag", "Ag", "Mg", "Mg", "Mg", "Mg", "Ag", "Ag", "Ag", "Ag"], "positions_angstrom": [[2.206, 2.204, 5.518], [2.206, 6.613, 5.518], [2.206, 11.022, 5.518], [0.0, 0.0, 5.5], [0.0, 4.409, 5.5], [0.0, 8.818, 5.5], [0.0, 0.0, 8.635], [0.0, 4.409, 8.635], [0.0, 8.818, 8.635], [2.204, 2.204, 8.635], [2.204, 6.613, 8.635], [2.204, 11.022, 8.635], [2.261, 2.189, 11.785], [2.265, 6.645, 11.698], [2.261, 11.085, 11.771], [0.056, 0.017, 11.686], [0.061, 4.504, 11.859], [0.061, 8.793, 11.845], [4.49, 5.015, 14.518], [4.49, 8.409, 14.499], [4.492, 11.692, 14.978], [4.492, 14.979, 15.014], [2.287, 6.714, 15.15], [2.287, 10.007, 15.227], [2.287, 13.336, 15.255], [2.287, 16.657, 15.239], [2.294, 5.105, 17.44], [2.294, 8.339, 17.435], [2.294, 11.655, 17.462], [2.294, 15.009, 17.469], [4.497, 6.723, 17.113], [4.498, 9.964, 17.28], [4.498, 13.328, 17.377], [4.498, 16.707, 17.294], [4.504, 5.068, 19.738], [4.504, 8.375, 19.738], [4.504, 11.682, 19.738], [4.504, 14.989, 19.738], [2.3, 6.722, 19.738], [2.3, 10.028, 19.738], [2.3, 13.335, 19.738], [2.3, 16.642, 19.738], [2.3, 5.068, 22.063], [2.3, 8.375, 22.063], [2.3, 11.682, 22.063], [2.3, 14.989, 22.063], [4.504, 6.722, 22.063], [4.504, 10.028, 22.063], [4.504, 13.335, 22.063], [4.504, 16.642, 22.063]]}, "run_times": ["search of a film's placings with PET-MAD (50 atoms): 46 s on 16 vCPUs (AMD EPYC).", "r²SCAN+rVV10 relaxation of a slab, 5 runs (18 to 50 atoms): 24 to 100 s each on 16 vCPUs (AMD EPYC).", "r²SCAN+rVV10 relaxation of a joined cell (50 atoms): 119 s on 16 vCPUs (Intel Xeon).", "r²SCAN+rVV10 relaxation of a bare slab, 2 runs (18 atoms): 30 to 47 s each on 16 vCPUs (AMD EPYC, Intel Xeon).", "r²SCAN+rVV10 relaxation of a bare film in the DFT code, 2 runs (32 atoms): 33 to 82 s each on 16 vCPUs (AMD EPYC).", "r²SCAN+rVV10 single point of a crystal (2 atoms): 4 s on 16 vCPUs (AMD EPYC).", "HSE06 single point of a crystal (2 atoms): 28 s on 16 vCPUs (Intel Xeon).", "r²SCAN+rVV10 single point of a joined cell (50 atoms): 21 s on 16 vCPUs (AMD EPYC)."]}